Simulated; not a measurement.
{"formula": "Na2Ti4O9", "space_group": "C2/m", "property": "refractive index and optical absorption", "method": {"name": "r²SCAN by independent particles, moved to HSE06's gap, without excitons, local fields, phonons or spin–orbit coupling", "program": "dft", "known_error": "In our tests on 54 crystals with direct gaps over 1.2 eV, it missed the refractive index measured below the gap by 3% on average, while Abbe numbers were about a quarter too high, and absorption near the edge was often only half the measured."}, "notes": ["The onsets share the error of HSE06's gap. In our tests on 35 oxides of early transition metals to which it gave over 4 eV, HSE06's gap was always wider than the measured one, mostly an edge of absorption, by 1.0 eV on average.", "Coordinates of k are in the reciprocal axes of the conventional cell.", "The remaining notes are on the crystal's structure and ground state.", "In a wide-gap oxide of Ti, V, Nb, Ta, Mo or W, the gap in r²SCAN is typically 0 to 15% below the measured edge of absorption, by our tests."], "values": {"refractive_index_at_long_wavelengths": 2.03, "electronic_permittivity": 4.11, "refractive_index_at_589_nm": 2.08, "refractive_index_at_589_nm_by_polarisation": {"along b": 2.05, "at 38° from a": 2.06, "at 21° from c": 2.14}, "birefringence_at_long_wavelengths": 0.081, "birefringence_at_589_nm": 0.084, "abbe_number": 26, "onset_of_direct_absorption_at_1_per_μm_eV": 4.82, "onset_above_band_gap_eV": 0.03, "onset_of_direct_absorption_at_10_per_μm_eV": 5.09, "direct_absorption_at_589_nm_per_μm": 0, "efficiency_of_an_ideal_solar_cell_0.5_μm_thick_by_direct_absorption_percent": 0.0}, "structure": {"cell": {"a": 17.257, "b": 3.709, "c": 12.065, "beta": 107.21}, "sites": [["Na", "4i", 0.0201, 0, 0.3551], ["Na", "4i", 0.0794, 0, 0.1096], ["Ti", "4i", 0.2546, 0, 0.8347], ["Ti", "4i", 0.3012, 0, 0.6048], ["Ti", "4i", 0.3472, 0, 0.3776], ["Ti", "4i", 0.3896, 0, 0.1371], ["O", "4i", 0.1428, 0, 0.8541], ["O", "4i", 0.186, 0, 0.6381], ["O", "4i", 0.2293, 0, 0.4221], ["O", "4i", 0.2705, 0, 0.2033], ["O", "4i", 0.3244, 0, 0.9729], ["O", "4i", 0.3427, 0, 0.7588], ["O", "4i", 0.3886, 0, 0.5429], ["O", "4i", 0.4307, 0, 0.3218], ["O", "4i", 0.4843, 0, 0.1215]], "relaxed_in": "r²SCAN", "starting_structure": "a calculated one from the Materials Cloud three-dimensional crystals database, as copied in the data set Massive Atomic Diversity"}, "ground_state": {"method": "r²SCAN", "program": "dft", "energy_above_hull_meV_per_atom": 28, "magnetic_order": "none"}, "notes_on_the_results": {"notes": ["Every transition is moved up by 1.23 eV, which makes the least direct gap 4.80 eV, as in HSE06. That is also its band gap, to within 0.02 eV.", "The transition across r²SCAN's least direct gap, at a point near k = (0.5, 0, −0.22), is weak: its Kane energy 2|p|²/m is 0.12 eV, as a mean over polarisations. The first transition at that point whose mean Kane energy is 1 eV or more lies 0.75 eV higher.", "Some polarisation reaches 1 per μm at 4.80 eV, and at 5.05 eV all of them do, a spread of 0.24 eV. The first polarisation lies along b and the last at 46° from c, 90° apart.", "Up to 12 eV, the mean ε₂, smoothed, has peaks of 5.9 at 6.0 eV, 6.1 at 7.0 eV and 6.0 at 9.5 eV."]}, "run_times": {"this_property": ["HSE06 single point with band energies (30 atoms, 25 k-points, bands at 11 k-points): 59 s on 16 vCPUs (AMD EPYC).", "r²SCAN single point with independent-particle optics, 2 runs (30 atoms, 60 k-points): 18 s (1 k-point for the optics, 90 empty bands) and 6.0 min (123 empty bands) on 16 vCPUs (AMD EPYC).", "Together these used 1.9 vCPU-hours."]}}